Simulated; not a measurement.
{"formula": "LuNiPb", "space_group": "P-62m", "property": "plasma frequency and Fermi velocity", "method": {"name": "r²SCAN", "program": "The DFT code and BoltzTraP2 26.3.1", "known_error": "In our tests on 28 metals, its plasma frequencies missed the measured ones by 13% in the median and were mostly too high, most of all in the magnets Fe and FeSn, at 1.7 and 2.6 times the measured."}, "notes": ["BoltzTraP2 interpolated the bands from 260 irreducible k-points. The sums over the Fermi surface are at 300 K, without spin–orbit coupling. The plasma frequency is Drude's, unscreened. All electrons are taken to have one mean free path λ, which isn't calculated. Correlations that make electrons heavier are left out."], "caution": "The crystal's structure or ground state is in some doubt; see the notes after the results.", "structure": {"cell": {"a": 7.447, "c": 3.705}, "sites": [["Lu", "3f", 0.3984, 0, 0], ["Ni", "1a", 0, 0, 0], ["Ni", "2d", "1/3", "2/3", 0.5], ["Pb", "3g", 0.7312, 0, 0.5]], "relaxed_in": "r²SCAN", "starting_structure": "a calculated one from the Materials Project"}, "values": {"plasma_frequency_eV": 3.22, "rms_fermi_velocity_1e5_m_per_s": 4.82, "resistivity_times_mean_free_path_1e-16_ohm_m2": 24.4, "lowest_plasma_frequency_eV": 1.71, "highest_plasma_frequency_eV": 5.02, "resistivity_times_mean_free_path_along_best_axis_1e-16_ohm_m2": 10.9, "resistivity_times_mean_free_path_along_worst_axis_1e-16_ohm_m2": 63.8}, "ground_state": {"method": "r²SCAN", "program": "dft", "energy_above_hull_meV_per_atom": 5, "magnetic_order": "none"}, "notes_on_the_results": {"notes": ["The plasma frequency is 1.71 eV in the ab plane and 5.02 along c, with a root mean square of 3.22. On their own k-mesh, these sums have 0.34 states per eV and atom at the Fermi level.", "The resistivity times λ is 63.8 × 10⁻¹⁶ Ω m² in the ab plane and 10.9 along c, with a harmonic mean of 24.4.", "The remaining notes are on the crystal's structure and ground state.", "The crystal lies 5 meV per atom above another structure of this formula, one from our own calculations in space group F-43m."]}, "run_times": {"this_property": ["r²SCAN single point with band energies, 2 runs (9 atoms, 297 k-points): 43 s (bands at 56 k-points) and 58 s (bands at 120 k-points) on 4 vCPUs (AMD EPYC).", "r²SCAN single point with band energies, 3 runs (9 atoms, 297 k-points): from 20 s (bands at 260 k-points) to 31 s (bands at 320 k-points) on 16 vCPUs (AMD EPYC), summing to 82 s.", "BoltzTraP2, band interpolation and Boltzmann transport, 3 runs (9 atoms, 6 bands): from 3 s (56 irreducible k-points) to 4 s (260 irreducible k-points) on 4 vCPUs (Intel Xeon), summing to 11 s.", "Together these used 29 vCPU-minutes."]}}